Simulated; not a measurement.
{"formula": "La2Ga3Sn3", "space_group": "Pmmm", "property": "Bader charges", "method": {"name": "r²SCAN, with Bader's analysis of the density", "program": "our DFT code", "known_error": "In our tests on over 100 crystals, our DFT code's and VASP's mean charges of an element differed by 0.01 e in the median, and by about 0.3 e at most, in perchlorates, where our DFT code's match a calculation with all the electrons."}, "notes": ["A Bader charge is not an oxidation state: in a salt it's usually smaller, and in an alloy it also counts how the atoms share the space.", "Our own script averages the atoms' charges, and gives any maximum of the density on a bond between two like atoms of a non-metal or metalloid to those atoms.", "Electrons between the atoms, as in an electride, count as an atom's unless the density has a maximum there.", "The values leave out spin–orbit coupling.", "The remaining notes are on the crystal's structure and ground state.", "r²SCAN puts grey tin, the reference for Sn, about 0.1 eV per atom too far below white tin, the metal (against the real difference in Mehl et al., arXiv:2010.07168). So a metal's formation energy can be about 0.1 eV too high for each Sn atom, as our fit to measured intermetallics also finds, with a wide scatter. That changes its energy above the hull only where elemental Sn is a competing phase."], "structure": {"cell": {"a": 4.5, "b": 4.57, "c": 9.688}, "sites": [["La", "2q", 0, 0, 0.2462], ["Ga", "1b", 0.5, 0, 0], ["Ga", "2t", 0.5, 0.5, 0.2177], ["Sn", "1d", 0.5, 0, 0.5], ["Sn", "1e", 0, 0.5, 0], ["Sn", "1g", 0, 0.5, 0.5]], "relaxed_in": "r²SCAN", "starting_structure": "a guess, made by putting other elements into another crystal's structure, and relaxing or resizing it with learned potentials"}, "values": {"mean_charges_e": {"La": 1.31, "Ga": -0.38, "Sn": -0.5}, "mean_basin_volumes_Å3": {"La": 22.6, "Ga": 22.6, "Sn": 28.8}}, "ground_state": {"method": "r²SCAN", "program": "our DFT code", "energy_above_hull_meV_per_atom": 88, "magnetic_order": "none"}, "run_times": {"this_property": ["Our DFT code, r²SCAN single point with Bader charges (8 atoms, 448 k-points): 24 s on 4 vCPUs (AMD EPYC)."]}}